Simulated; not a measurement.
{"formula": "La2S3", "space_group": "Pnma", "property": "sound speeds, the Debye temperature, and rough estimates of the thermal conductivity", "method": {"name": "Christoffel's equation for sound, starting from the crystal as relaxed in r²SCAN+rVV10", "program": "dft", "run_in": "r²SCAN+rVV10", "by_quantity": ["Debye temperature, longitudinal speed of sound, transverse speed of sound: r²SCAN+rVV10, from the elastic constants"], "in_general": "The elastic constants, from strained cells in the ground state's own method, give the speeds and the Debye temperature. Cahill's model gives the conductivity of a glass, and Slack's formula a rough one for the crystal, with no scattering calculated and the anharmonicity guessed from Poisson's ratio. In our test on 51 measured crystals, with r²SCAN's elastic constants, Slack's was typically off by a factor of 2.6, either way. The ground state's own program gives the stresses. Our own scripts fit the elastic constants to them, and apply the published formulas."}, "structure": {"cell": {"a": 7.587, "b": 4.15, "c": 15.844}, "sites": [["La", "4c", 0.145, 0.25, 0.2045], ["La", "4c", 0.2645, 0.25, 0.9558], ["S", "4c", 0.0103, 0.25, 0.3903], ["S", "4c", 0.1462, 0.25, 0.7802], ["S", "4c", 0.3714, 0.25, 0.567]], "relaxed_in": "r²SCAN+rVV10", "starting_structure": "a measured one from the Crystallography Open Database"}, "values": {"longitudinal_sound_speed_of_a_polycrystal_in_km/s": 5.03, "shear_sound_speed_of_a_polycrystal_in_km/s": 2.72, "Debye_mean_of_the_sound_speeds_in_km/s": 3.03, "highest_sound_speed_in_any_direction_in_km/s": 5.36, "lowest_sound_speed_in_any_direction_in_km/s": 2.41, "acoustic_impedance_of_a_polycrystal_in_MRayl": 25.0, "Debye_temperature_from_the_elastic_constants_in_K": 308, "least_lattice_thermal_conductivity_at_300_K_by_Cahill's_model_in_W/(m_K)": 0.63, "lattice_thermal_conductivity_at_300_K_by_Slack's_formula_in_W/(m_K)": 3.0}, "notes_on_the_results": {"notes": ["Sound, from the elastic constants by the DFT code's r²SCAN+rVV10: in a polycrystal 5.03 km/s lengthwise and 2.72 in shear, from a bulk modulus of 76.9 GPa, a shear modulus of 36.8 GPa and a density of 4.98 g/cm³. Its acoustic impedance is 25.0 MRayl.", "The three waves' speeds in km/s are 4.63, 2.93 and 2.78 along a; 5.36, 2.93 and 2.72 along b; 4.87, 2.78 and 2.72 along c. Over all directions they range from 2.41 to 5.36.", "Debye temperature: 308 K, from a mean speed of 3.03 km/s, which is over the single crystal's directions and weights the slowest waves most.", "Cahill's model gives 0.63 W/(m K) at 300 K for the conductivity that its lattice would have as a glass, which is roughly the least that it could have.", "Slack's formula gives 3 W/(m K) at 300 K, for 20 atoms in the primitive cell and a Grüneisen parameter of 1.74, which is only guessed from Poisson's ratio, 0.29. No scattering of phonons was calculated."]}, "run_times": {"this_calculation": ["r²SCAN+rVV10 relaxation in a fixed cell for the elastic constants, 7 runs (20 atoms, 48 k-points): from 14 s (3 steps) to 52 s (4 steps) on 16 vCPUs, summing to 2.6 min."]}}